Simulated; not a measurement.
{"formula": "LaBiOSe2", "space_group": "P4/nmm", "property": "point defect", "of": {"defect": "Se vacancy", "site": ["Se", "2c", 0.25, 0.25, 0.8121]}, "method": {"name": "HSE06 supercell at one k-point, with the atoms held where r²SCAN+rVV10 left them after a search in PBEsol, and corrected for its size", "program": "VASP 6.6.1, with our DFT code for the band gap and the permittivities, and pydefect 0.10.1 for the correction", "known_error": "Seven anion vacancies' levels were 0.5 eV from measured ones on average."}, "notes": ["A shallow level's depth isn't the hybrid's own, since the model takes its mass and permittivity from the study in r²SCAN.", "The remaining notes are on the crystal's structure and ground state.", "The ground state's two gaps alone don't show whether spin–orbit coupling has inverted the bands.", "Without spin–orbit coupling, the gap in r²SCAN+rVV10 of a compound of Pb, Bi or Po can be far wider than the real one, as it is in PbTe and Bi₂Te₃.", "With spin–orbit coupling a gap in r²SCAN+rVV10 is usually too narrow, unless the bands are inverted, so it needn't be nearer the real one than the gap without."], "caution": "Some of these results are doubtful; see the notes after them.", "structure": {"origin_choice": 2, "cell": {"a": 4.122, "c": 14.644}, "sites": [["La", "2c", 0.25, 0.25, 0.0829], ["Bi", "2c", 0.25, 0.25, 0.6328], ["O", "2a", 0.75, 0.25, 0], ["Se", "2c", 0.25, 0.25, 0.3978], ["Se", "2c", 0.25, 0.25, 0.8121]], "relaxed_in": "r²SCAN+rVV10", "starting_structure": "a calculated one from the Materials Project"}, "values": {"host_band_gap_eV": 1.02, "stable_charges": [2, 1, 0], "further_charges_may_be_stable": true, "transition_levels": [{"charges": "+2/+1", "above_valence_band_eV": 1.02, "below_conduction_band_eV": 0.0, "kind": "shallow donor"}, {"charges": "+1/0", "above_valence_band_eV": 1.02, "below_conduction_band_eV": 0.0, "kind": "shallow donor"}]}, "ground_state": {"method": "r²SCAN+rVV10", "program": "our DFT code", "energy_above_hull_meV_per_atom": 0, "magnetic_order": "none"}, "notes_on_the_results": {"notes": ["By its imaginary polar vibration the perfect crystal would distort at 0 K, and these numbers are for the undistorted form.", "Charges from +2 to 0 were calculated, in a supercell of 80 atoms whose images lie 11.7 Å apart. There, at one mean-value k-point, away from Γ, VASP relaxed six defect structures with PBEsol, and then, with r²SCAN+rVV10, the best at each charge that the defect held. A relaxation stops, often at its first step in the second functional, once it is predicted to gain under 4 meV more in the first or 8 meV in the second, and that gain is counted. One that runs out of steps may have up to 50 meV left. The size correction (after Kumagai and Oba) uses a static permittivity taken as 20 to over 200 by axis. In our DFT code's perturbation theory with r²SCAN a polar vibration is imaginary, at 30i cm⁻¹, so the crystal has no static permittivity of its own, and that vibration is taken as real and very soft. Of two sites it is on the one that is lowest at a charge of +2, by 0.93 eV in PBEsol. Its other charges were started only there, and on another site its levels may differ.", "VASP then ran HSE06 on three of the defect's structures and on the perfect cell, with the atoms held. Those are the states that were stable in r²SCAN or might become so, and the hybrid hasn't tested any other charge. The valence-band top is the perfect cell's highest level, moved by r²SCAN's step from its k-point to the true top, and the gap of 1.0 eV is HSE06's by our DFT code. These values leave out spin–orbit coupling, which narrows the ground state's gap by 0.54 eV.", "As the Fermi level rises through the gap, the defect's charge goes from +2 to +1, then 0. (+2/+1) is shallow: no deeper state of its electron was found, and a hydrogen-like model with a calculated band mass of 0.21 free-electron masses binds it by under 0.01 eV. (+1/0) is shallow: no deeper state of its electron was found, and a hydrogen-like model with a calculated band mass of 0.21 free-electron masses binds it by under 0.01 eV. No negative state was found to be stable in the gap.", "Counting from the valence-band top, the study from r²SCAN+rVV10's energies, in the same gap, has (+2/+1) shallow, under 0.01 eV from the conduction-band bottom by a hydrogen-like model; (+1/0) shallow, under 0.01 eV from the conduction-band bottom by a hydrogen-like model.", "At a charge of +2, its nearest Bi (at first 2.63 Å away) moves about 0.8 Å outwards.", "In HSE06 some of the charge is in a band at a charge of +1, so that state is left out.", "No run was made at a negative charge, since the search stops where PBEsol shows no level of the defect's own for more electrons, so such a state isn't ruled out.", "These further numbers aren't settled. A state at a charge of +1 isn't counted, since some of the charge is in a band. If it is counted, then by HSE06's own states, at +2, +1 and 0, (+2/+1) lies 0.65 eV inside the conduction band. The energy of so spread an electron depends on the cell. At its one k-point, the perfect crystal's lowest empty level lies 0.74 eV above the conduction-band bottom, and the electron gains up to 0.07 eV by exchange with itself."]}, "run_times": {"this_property": ["Our DFT code, r²SCAN single point, 2 runs (10 atoms): 10 s (32 k-points) and 21 s (243 k-points) on 4 vCPUs (AMD EPYC).", "Our DFT code, r²SCAN single point with band energies, 4 runs (10 atoms): from 10 s (98 k-points, bands at 4 k-points) to 30 s (128 k-points, bands at 79 k-points) on 4 vCPUs (AMD EPYC), summing to 79 s.", "Our DFT code, HSE06 single point with band energies (10 atoms, 98 k-points, bands at 3 k-points): 2.5 min on 16 vCPUs (Intel Xeon).", "Our DFT code, r²SCAN DFPT Γ-point phonons, permittivity and Born charges with their ground state (10 atoms, 128 k-points, 432-point k-mesh for the density and further k-points of its own for the field's response): 6.7 min on 4 vCPUs (Intel Xeon 6975P-C).", "Our DFT code, r²SCAN DFPT Γ-point phonons with their ground state (10 atoms, 392 k-points): 6 s on one H100 GPU.", "pydefect, finite-size charge corrections, 8 runs: 3 to 4 s each on 4 vCPUs, summing to 26 s.", "Its runs, timed or not, include those on the perfect crystal, and the semilocal search for the defect's structures."]}}